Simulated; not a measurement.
{"formula": "LiHgPO4", "space_group": "P-42_1m", "property": "Bader charges", "method": {"name": "r²SCAN, with Bader's analysis of the density", "program": "our DFT code", "known_error": "In our tests on over 100 crystals, our DFT code's and VASP's mean charges of an element differed by 0.01 e in the median, and by about 0.3 e at most, in perchlorates, where our DFT code's match a calculation with all the electrons."}, "notes": ["Sites are numbered by element in the order of the structure's list, and are given only where an element's atoms differ by 0.05 e or more.", "A Bader charge is not an oxidation state: in a salt it's usually smaller, and in an alloy it also counts how the atoms share the space.", "Our own script averages the atoms' charges, and gives any maximum of the density on a bond between two like atoms of a non-metal or metalloid to those atoms.", "The values leave out spin–orbit coupling.", "The remaining notes are on the crystal's structure and ground state.", "The gap in r²SCAN is typically 20 to 30% too narrow, by our tests."], "structure": {"cell": {"a": 4.606, "c": 8.086}, "sites": [["Li", "2a", 0, 0, 0], ["Hg", "2c", 0, 0.5, 0.3363], ["P", "2c", 0, 0.5, 0.7621], ["O", "4e", 0.1836, 0.6836, 0.6396], ["O", "4e", 0.3072, 0.8072, 0.1287]], "relaxed_in": "r²SCAN", "starting_structure": "a measured one from the Crystallography Open Database"}, "values": {"mean_charges_e": {"Li": 0.9, "Hg": 1.2, "P": 3.86, "O": -1.49}, "charges_of_unlike_sites_e": {"O1": -1.4, "O2": -1.58}, "mean_basin_volumes_Å3": {"Li": 3.1, "Hg": 19.5, "P": 2.8, "O": 15.1}}, "ground_state": {"method": "r²SCAN", "program": "our DFT code", "energy_above_hull_meV_per_atom": 0, "magnetic_order": "none"}, "run_times": {"this_property": ["Our DFT code, r²SCAN single point with Bader charges (14 atoms, 216 k-points): 18 s on 4 vCPUs (AMD EPYC)."]}}